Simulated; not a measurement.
{"formula": "Cs3TiF7", "space_group": "P4/mbm", "property": "effective masses", "method": {"name": "r²SCAN without spin–orbit coupling or phonons, as the bare bands' conductivity masses, averaged over each edge's carriers at 300 K", "program": "The DFT code and BoltzTraP2 26.3.1"}, "notes": ["A carrier's mass is the harmonic mean over directions.", "The distance to the next band is the least at one k-point, among the states within 0.1 eV of the edge.", "A density-of-states mass gives the effective density of states at 300 K, and can lie under the conductivity mass where a band isn't parabolic.", "Values are capped at 50 mₑ. A heavier mass is only rough, and the interpolation's noise can make it far too light.", "The remaining notes are on the crystal's structure and ground state.", "The gap of a halide in r²SCAN is typically 25 to 35% too narrow, by our tests."], "caution": "Some of these results are doubtful; see the notes after them.", "values": {"electron_mass_mₑ": "over 50", "electron_masses_by_direction_mₑ": {"in the ab plane": "over 50", "along c": "over 50"}, "electron_density_of_states_mass_mₑ": 36, "effective_density_of_conduction_states_at_300_K_per_cm3": 5.4e+21, "conduction_bottom_at": "Γ", "distance_to_the_next_conduction_band_eV": 0.0, "hole_mass_mₑ": 3.3, "hole_masses_by_direction_mₑ": {"in the ab plane": 2.3, "along c": "over 50"}, "hole_density_of_states_mass_mₑ": 16, "effective_density_of_valence_states_at_300_K_per_cm3": 1.7e+21, "valence_top_at": "Γ", "distance_to_the_next_valence_band_eV": 0.0}, "structure": {"cell": {"a": 8.41, "c": 6.311}, "sites": [["Cs", "2a", 0, 0, 0], ["Cs", "4h", 0.191, 0.691, 0.5], ["Ti", "2d", 0, 0.5, 0], ["F", "2b", 0, 0, 0.5], ["F", "4g", 0.1573, 0.6573, 0], ["F", "8k", 0.3898, 0.8898, 0.2123]], "relaxed_in": "r²SCAN", "starting_structure": "a measured one from the Crystallography Open Database"}, "ground_state": {"method": "r²SCAN", "program": "dft", "energy_above_hull_meV_per_atom": 0, "magnetic_order": "none"}, "notes_on_the_results": {"notes": ["Electrons, whose edge lies at Γ: 220 mₑ in the ab plane and 50 along c, with a harmonic mean of 100. Their density-of-states mass, with all bands and valleys, is 36.0 mₑ. At the edge's own wavevector, the next band lies 0.03 eV higher. Among the states within 0.1 eV of the edge, that vertical distance falls to zero.", "Holes, whose edge lies at Γ: 2.26 mₑ in the ab plane and over 53 along c, with a harmonic mean of 3.32. Their density-of-states mass, with all bands and valleys, is 16.3 mₑ. Two bands meet at the edge."], "on_the_method": {"known_error": "We have no test on bands as narrow as its electrons' and holes', whose masses depend strongly on the functional, and whose real carriers often hop as small polarons."}}, "run_times": {"this_property": ["r²SCAN single point with band energies, 5 runs (22 atoms, 24 k-points): from 9 s (bands at 24 k-points) to 39 s (bands at 320 k-points) on 16 vCPUs (AMD EPYC), summing to 2.0 min.", "r²SCAN single point with band energies (22 atoms, 24 k-points, bands at 1 k-point): 9 s on 4 vCPUs (AMD EPYC).", "BoltzTraP2, band interpolation and Boltzmann transport (22 atoms, 12 bands, 416 irreducible k-points): 4 s on 4 vCPUs (AMD EPYC).", "Together these used 33 vCPU-minutes."]}}